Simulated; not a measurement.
{"formula": "Ru3Ir", "space_group": "Pmm2", "property": "Bader charges", "method": {"name": "r²SCAN, with Bader's analysis of the density", "program": "our DFT code", "known_error": "In our tests on over 100 crystals, our DFT code's and VASP's mean charges of an element differed by 0.01 e in the median, and by about 0.3 e at most, in perchlorates, where our DFT code's match a calculation with all the electrons."}, "notes": ["Sites are numbered by element in the order of the structure's list, and are given only where an element's atoms differ by 0.05 e or more.", "A Bader charge is not an oxidation state: in a salt it's usually smaller, and in an alloy it also counts how the atoms share the space.", "Our own script averages the atoms' charges, and gives any maximum of the density on a bond between two like atoms of a non-metal or metalloid to those atoms.", "Electrons between the atoms, as in an electride, count as an atom's unless the density has a maximum there.", "The values leave out spin–orbit coupling."], "caution": "The crystal's structure or ground state is in some doubt; see the notes after the results.", "structure": {"cell": {"a": 2.711, "b": 4.287, "c": 4.7}, "sites": [["Ru", "1a", 0, 0, 0], ["Ru", "1b", 0, 0.5, 0.3311], ["Ru", "1c", 0.5, 0, 0.4965], ["Ir", "1d", 0.5, 0.5, 0.8314]], "relaxed_in": "r²SCAN", "starting_structure": "a calculated one from the Alexandria database"}, "values": {"mean_charges_e": {"Ru": 0.11, "Ir": -0.34}, "charges_of_unlike_sites_e": {"Ru1": 0.14, "Ru2": 0.13, "Ru3": 0.08}, "mean_basin_volumes_Å3": {"Ru": 13.2, "Ir": 15.1}}, "ground_state": {"method": "r²SCAN", "program": "our DFT code", "energy_above_hull_meV_per_atom": 12, "magnetic_order": "none"}, "notes_on_the_results": {"notes": ["The remaining notes are on the crystal's structure and ground state.", "The crystal lies 12 meV per atom above another structure of this formula, one from the Materials Project in space group P6_3/mmc."]}, "run_times": {"this_property": ["Our DFT code, r²SCAN single point with Bader charges (4 atoms, 3,740 k-points): 71 s on 4 vCPUs (Intel Xeon)."]}}